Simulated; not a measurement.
{"material": "amorphous Al₀.₈Ga₀.₂O₁.₅ on Si", "family": "amorphous insulators on silicon, germanium and other cubic channels", "design": {"channel": "Si", "host": "Al", "guest": "Ga", "share": 0.2, "nitrogen": 0}, "what": "one periodic stack of amorphous Al₀.₈Ga₀.₂O₁.₅ and Si(001), with two interfaces", "formula": "Al43Ga11O97Si88", "method": "A stack is periodic, with two abrupt interfaces on Si(001), and has no native oxide, interlayer, hydrogen or fixed charge. The insulator has just enough extra anions to take the electrons of the faces' cut bonds. The insulator was melted and quenched between the faces by the learned potential PET-MAD, with every mass set to 25 u, under restraints that keep the channel whole, its back bonds free of anions, the anions apart and the film unpolarised. Then r²SCAN relaxed it for up to about eight steps at one k-point, with the channel's inner planes held, and lined up the two sides by the potentials at their atoms. The insulator's edges are medians over 6 cells of the glass alone, which PET-MAD quenched and r²SCAN relaxed. They are from PBE0 with 1/ε∞ of exact exchange, in one snapshot of PET-MAD's zero-point and 300 K vibrations. The channel's edges are HSE06's at r²SCAN's lattice, with the valence edge raised as spin–orbit coupling raises r²SCAN's. The code is our DFT code, but for the channel's lattice and spin–orbit shift and the glass's ε∞, which are VASP's.", "check_against_measurements": {"summary": "This method failed its check, against internal photoemission from one group on 12 channels and photoemission from seven groups on silicon. Between channels, a change in the insulator's conduction edge over the channel's valence edge was 0.68 eV off (root mean square), where 0.5 was allowed and predicting no change gives 0.70. A change of insulator was 0.69 eV off for electrons, against 0.64, and 0.87 for holes, against 0.92. Without silica, both were about twice as far off as predicting no change. Against internal photoemission, the conduction edges of insulators other than silica lay 0.5 eV too low on silicon, on average, and 0.5 eV too high on germanium. Barriers for holes were 0.7 eV too high on average, and Al₂O₃'s and HfO₂'s on silicon 0.9 to 2.3 eV too high. Nine of the alloy channels weren't compared, SiGe among them. The channel's gap, which the barrier for electrons subtracts, is unchecked, as are the density, the permittivity and the bonds.", "properties": {}}, "caveats": ["The potential feels no long-range field, and it sets where the ions near the interface end up, and so the interface's dipole. Melting eight pairs again in r²SCAN moved their mean barriers by up to 0.7 eV, and the standard errors leave that out.", "A stack has a gap if r²SCAN gives it over 0.3 eV at its one k-point. The others are averaged in, and the mean is unsound if they are the majority.", "By our own rule, a cell is partly crystallised if its cations' strongest Bragg peak is over half a perfect crystal's. Glassy ones have 0.15 to 0.4 of it, and some lie between.", "The hybrid's gaps of these glasses can miss those of real films by about 2 eV either way. Silica's is 9.9 eV against a measured 8.9 (Afanas'ev and Stesmans, 2000)."], "why_null": "On silicon, melts by this potential put the conduction edges of Al₂O₃, AlN and ZrO₂ 0.9 to 1.7 eV below those from internal photoemission, so such melts' barriers are left null where the cations are mostly Al or mostly Zr.", "against_photoemission": "This very pair wasn't compared. In the check's Al₂O₃ on Si, the insulator's conduction edge over the channel's valence edge is 1.37 eV below the median of 4 series of measurements (whose values span 0.6 eV), and the barrier for holes is 1.87 eV above the median of 6 series of measurements (whose values span 1.0 eV). This design may miss by another amount.", "this_stack": {"electron_barrier_ev": null, "hole_barrier_ev": null, "r2scan_gap_at_one_k_point_ev": 0.632}, "mean_of_all_stacks": {"electron_barrier_ev": null, "hole_barrier_ev": null, "percent_with_a_gap": 70.0}, "partly_crystallised": false, "strongest_bragg_peak_of_the_cations": 0.229, "mean_atom_of_the_channel_faces": {"bonds_to_insulator_anions": 2.0, "bonds_to_insulator_cations": 0.0, "bonds_along_the_face": 0.0, "share_with_under_four_bonds": 0.0}, "largest_force_left_ev_angstrom": 0.07, "quench_ps": 14.1, "structure_from_learned_potential": {"lattice_angstrom": [[10.88, 0.0, 0.0], [0.0, 10.88, 0.0], [0.0, 0.0, 30.885]], "sites_fractional": [["Si", 0.0216, 0.0283, 0.4379], ["Si", 0.2274, 0.2339, 0.4404], ["Si", 0.0244, 0.5173, 0.4388], ["Si", 0.2344, 0.7222, 0.4438], ["Si", 0.5233, 0.0143, 0.449], ["Si", 0.7319, 0.223, 0.4434], ["Si", 0.5226, 0.5161, 0.4473], ["Si", 0.7233, 0.7331, 0.4388], ["Si", 0.1259, 0.3737, 0.3944], ["Si", 0.3764, 0.1203, 0.402], ["Si", 0.1307, 0.874, 0.3998], ["Si", 0.3772, 0.6178, 0.3996], ["Si", 0.6235, 0.3701, 0.4012], ["Si", 0.8738, 0.127, 0.3952], ["Si", 0.6186, 0.8776, 0.397], ["Si", 0.8756, 0.6266, 0.3983], ["Si", 0.9977, 0.2517, 0.3514], ["Si", 0.2541, 0.9981, 0.3544], ["Si", 0.0011, 0.7527, 0.354], ["Si", 0.253, 0.4998, 0.3525], ["Si", 0.4984, 0.2483, 0.3552], ["Si", 0.7488, 0.9987, 0.3526], ["Si", 0.4953, 0.7488, 0.3536], ["Si", 0.7493, 0.4969, 0.3548], ["Si", 0.125, 0.125, 0.3082], ["Si", 0.375, 0.375, 0.3082], ["Si", 0.125, 0.625, 0.3082], ["Si", 0.375, 0.875, 0.3082], ["Si", 0.625, 0.125, 0.3082], ["Si", 0.875, 0.375, 0.3082], ["Si", 0.625, 0.625, 0.3082], ["Si", 0.875, 0.875, 0.3082], ["Si", 0.0, 0.0, 0.2642], ["Si", 0.25, 0.25, 0.2642], ["Si", 0.0, 0.5, 0.2642], ["Si", 0.25, 0.75, 0.2642], ["Si", 0.5, 0.0, 0.2642], ["Si", 0.75, 0.25, 0.2642], ["Si", 0.5, 0.5, 0.2642], ["Si", 0.75, 0.75, 0.2642], ["Si", 0.125, 0.375, 0.2202], ["Si", 0.375, 0.125, 0.2202], ["Si", 0.125, 0.875, 0.2202], ["Si", 0.375, 0.625, 0.2202], ["Si", 0.625, 0.375, 0.2202], ["Si", 0.875, 0.125, 0.2202], ["Si", 0.625, 0.875, 0.2202], ["Si", 0.875, 0.625, 0.2202], ["Si", 0.0, 0.25, 0.1761], ["Si", 0.25, 0.0, 0.1761], ["Si", 0.0, 0.75, 0.1761], ["Si", 0.25, 0.5, 0.1761], ["Si", 0.5, 0.25, 0.1761], ["Si", 0.75, 0.0, 0.1761], ["Si", 0.5, 0.75, 0.1761], ["Si", 0.75, 0.5, 0.1761], ["Si", 0.125, 0.125, 0.1321], ["Si", 0.375, 0.375, 0.1321], ["Si", 0.125, 0.625, 0.1321], ["Si", 0.375, 0.875, 0.1321], ["Si", 0.625, 0.125, 0.1321], ["Si", 0.875, 0.375, 0.1321], ["Si", 0.625, 0.625, 0.1321], ["Si", 0.875, 0.875, 0.1321], ["Si", 0.0013, 0.0022, 0.0873], ["Si", 0.2453, 0.2536, 0.0858], ["Si", 0.9927, 0.5031, 0.0858], ["Si", 0.2521, 0.7472, 0.0912], ["Si", 0.5048, 0.9992, 0.0912], ["Si", 0.75, 0.2579, 0.0849], ["Si", 0.5002, 0.4959, 0.0871], ["Si", 0.7539, 0.7515, 0.0885], ["Si", 0.1131, 0.3787, 0.04], ["Si", 0.385, 0.1241, 0.0485], ["Si", 0.142, 0.8795, 0.048], ["Si", 0.3701, 0.6222, 0.0464], ["Si", 0.6247, 0.3881, 0.0369], ["Si", 0.8824, 0.132, 0.0425], ["Si", 0.6378, 0.8862, 0.0469], ["Si", 0.8697, 0.6343, 0.0393], ["Si", 0.9784, 0.2666, 0.9915], ["Si", 0.3033, 0.9672, 0.0056], ["Si", 0.0257, 0.7526, 0.005], ["Si", 0.2211, 0.5281, 0.0002], ["Si", 0.5173, 0.2256, 0.001], ["Si", 0.7377, 0.0311, 0.9993], ["Si", 0.5018, 0.7587, 0.0121], ["Si", 0.7056, 0.5607, 0.9921], ["O", 0.7448, 0.7963, 0.4852], ["O", 0.6251, 0.1257, 0.9892], ["O", 0.9746, 0.6625, 0.9059], ["Al", 0.2239, 0.9863, 0.9115], ["Al", 0.0384, 0.6376, 0.6539], ["O", 0.6756, 0.2788, 0.9075], ["Al", 0.1196, 0.6992, 0.9225], ["O", 0.6175, 0.8449, 0.8894], ["O", 0.8492, 0.9973, 0.6352], ["O", 0.8481, 0.2977, 0.7968], ["Al", 0.8389, 0.6389, 0.8032], ["Al", 0.2853, 0.5333, 0.7544], ["Al", 0.739, 0.0012, 0.6772], ["O", 0.0061, 0.9486, 0.5704], ["Ga", 0.9758, 0.0957, 0.6117], ["O", 0.932, 0.7631, 0.7825], ["Al", 0.6267, 0.2178, 0.8604], ["O", 0.317, 0.4232, 0.6364], ["O", 0.3694, 0.372, 0.8786], ["O", 0.6472, 0.8823, 0.8015], ["O", 0.0972, 0.3679, 0.7925], ["O", 0.2809, 0.8508, 0.5725], ["O", 0.0605, 0.0048, 0.8979], ["O", 0.434, 0.7567, 0.8321], ["Ga", 0.4803, 0.4527, 0.8405], ["O", 0.777, 0.9264, 0.5533], ["O", 0.799, 0.4385, 0.6463], ["O", 0.8291, 0.051, 0.7644], ["O", 0.6868, 0.293, 0.5725], ["O", 0.9834, 0.4563, 0.4844], ["O", 0.2302, 0.6224, 0.8833], ["O", 0.8595, 0.3452, 0.976], ["O", 0.963, 0.2414, 0.6438], ["O", 0.499, 0.7293, 0.6545], ["O", 0.1975, 0.6693, 0.7654], ["O", 0.8025, 0.9941, 0.9539], ["Al", 0.7853, 0.73, 0.681], ["O", 0.4221, 0.9988, 0.7866], ["Al", 0.3703, 0.0743, 0.8349], ["O", 0.7498, 0.6609, 0.8506], ["O", 0.8717, 0.9044, 0.871], ["O", 0.3248, 0.2039, 0.8024], ["Ga", 0.2404, 0.3376, 0.8229], ["O", 0.1351, 0.61, 0.5584], ["O", 0.2625, 0.4687, 0.955], ["O", 0.1245, 0.0252, 0.6385], ["O", 0.9953, 0.2053, 0.8475], ["Al", 0.8244, 0.2835, 0.5414], ["Al", 0.2923, 0.2629, 0.5371], ["O", 0.0106, 0.7742, 0.623], ["Al", 0.4663, 0.8702, 0.6835], ["O", 0.8068, 0.8719, 0.7075], ["O", 0.9093, 0.1519, 0.5571], ["O", 0.2232, 0.8215, 0.9178], ["O", 0.4043, 0.8592, 0.991], ["Al", 0.3485, 0.3971, 0.6884], ["Al", 0.7866, 0.372, 0.9267], ["O", 0.1813, 0.3696, 0.5602], ["Al", 0.3869, 0.2302, 0.9081], ["O", 0.9489, 0.979, 0.4796], ["Ga", 0.8639, 0.8554, 0.6004], ["O", 0.4959, 0.4892, 0.4977], ["Al", 0.072, 0.6883, 0.8026], ["Al", 0.5403, 0.2149, 0.5888], ["O", 0.5692, 0.1479, 0.7496], ["O", 0.7717, 0.5334, 0.7694], ["Al", 0.7195, 0.3811, 0.7801], ["Al", 0.9041, 0.0067, 0.5305], ["O", 0.3409, 0.4717, 0.8037], ["O", 0.5906, 0.5297, 0.594], ["O", 0.1257, 0.6459, 0.9811], ["Al", 0.8003, 0.4952, 0.706], ["Ga", 0.9345, 0.9149, 0.7512], ["Al", 0.3945, 0.1575, 0.7494], ["Al", 0.2705, 0.7004, 0.5441], ["Ga", 0.6395, 0.8609, 0.5245], ["O", 0.1816, 0.6585, 0.6762], ["O", 0.6266, 0.6228, 0.4481], ["O", 0.2824, 0.3012, 0.4824], ["O", 0.5309, 0.5661, 0.8769], ["Al", 0.4876, 0.8506, 0.7883], ["O", 0.4975, 0.9559, 0.5], ["O", 0.4102, 0.5389, 0.7174], ["Al", 0.8416, 0.5912, 0.8937], ["Al", 0.669, 0.4004, 0.6161], ["O", 0.9364, 0.3935, 0.7119], ["O", 0.5964, 0.6652, 0.9851], ["O", 0.7928, 0.2713, 0.4876], ["Al", 0.2246, 0.4916, 0.598], ["Ga", 0.6683, 0.0463, 0.7797], ["O", 0.5056, 0.0626, 0.5828], ["O", 0.2147, 0.4134, 0.7231], ["Al", 0.4738, 0.4803, 0.5528], ["O", 0.8705, 0.4322, 0.8819], ["O", 0.5822, 0.9744, 0.6781], ["Al", 0.8932, 0.2371, 0.6971], ["O", 0.2639, 0.1253, 0.719], ["Al", 0.5802, 0.7098, 0.864], ["O", 0.4793, 0.1504, 0.8701], ["Al", 0.1888, 0.0143, 0.6919], ["Ga", 0.0562, 0.4699, 0.5356], ["Al", 0.0899, 0.2086, 0.8938], ["O", 0.2468, 0.1566, 0.8925], ["O", 0.1261, 0.7999, 0.8385], ["O", 0.0858, 0.9057, 0.7202], ["O", 0.1213, 0.1324, 0.4542], ["O", 0.3059, 0.9507, 0.8623], ["Al", 0.7131, 0.9274, 0.8565], ["O", 0.354, 0.5785, 0.5694], ["Ga", 0.1968, 0.7762, 0.7146], ["Al", 0.521, 0.6464, 0.7041], ["O", 0.4376, 0.2582, 0.9589], ["Al", 0.5908, 0.6957, 0.6069], ["O", 0.0211, 0.0055, 0.799], ["O", 0.1383, 0.3717, 0.875], ["O", 0.5465, 0.7782, 0.5625], ["O", 0.6989, 0.086, 0.8394], ["Al", 0.9418, 0.1529, 0.7927], ["O", 0.6313, 0.1166, 0.4588], ["O", 0.7443, 0.7492, 0.6255], ["O", 0.6889, 0.3696, 0.7239], ["O", 0.284, 0.1054, 0.5433], ["O", 0.752, 0.1601, 0.6906], ["O", 0.4404, 0.2863, 0.7135], ["O", 0.9084, 0.6286, 0.6893], ["O", 0.9792, 0.5646, 0.8198], ["O", 0.2567, 0.0352, 0.9632], ["Al", 0.2512, 0.4715, 0.8999], ["O", 0.917, 0.4006, 0.566], ["O", 0.0067, 0.1895, 0.7364], ["O", 0.066, 0.4955, 0.6283], ["O", 0.6036, 0.346, 0.8204], ["Al", 0.0751, 0.3416, 0.7374], ["O", 0.6775, 0.6171, 0.6987], ["O", 0.0415, 0.218, 0.9472], ["Al", 0.601, 0.2465, 0.7004], ["Al", 0.9255, 0.9352, 0.9263], ["O", 0.7497, 0.535, 0.9407], ["O", 0.4862, 0.7817, 0.7357], ["Al", 0.9439, 0.3938, 0.6225], ["O", 0.1257, 0.6211, 0.4531], ["O", 0.3056, 0.8927, 0.6885], ["Al", 0.2843, 0.7828, 0.8635], ["Ga", 0.97, 0.3838, 0.8354], ["O", 0.4371, 0.3192, 0.5614], ["O", 0.9984, 0.8327, 0.9616], ["Al", 0.3931, 0.9926, 0.5502], ["Al", 0.0227, 0.9275, 0.8469], ["O", 0.5757, 0.2866, 0.6425], ["Ga", 0.1369, 0.886, 0.6014], ["O", 0.2893, 0.7513, 0.4915]]}, "structure_after_r2scan": {"lattice_angstrom": [[10.88, 0.0, 0.0], [0.0, 10.88, 0.0], [0.0, 0.0, 30.885]], "sites_fractional": [["Si", 0.0189, 0.0269, 0.4362], ["Si", 0.2248, 0.2322, 0.4385], ["Si", 0.0216, 0.5164, 0.4366], ["Si", 0.2319, 0.7204, 0.442], ["Si", 0.5214, 0.0132, 0.4462], ["Si", 0.7296, 0.2211, 0.4411], ["Si", 0.52, 0.5145, 0.4449], ["Si", 0.7208, 0.7309, 0.4368], ["Si", 0.1243, 0.373, 0.3935], ["Si", 0.3743, 0.1193, 0.401], ["Si", 0.129, 0.873, 0.3994], ["Si", 0.3754, 0.6171, 0.3988], ["Si", 0.6212, 0.3685, 0.4002], ["Si", 0.8723, 0.1258, 0.3942], ["Si", 0.617, 0.8757, 0.3958], ["Si", 0.8739, 0.6263, 0.3973], ["Si", 0.9967, 0.2506, 0.3507], ["Si", 0.2522, 0.9969, 0.3538], ["Si", 0.0006, 0.7517, 0.3533], ["Si", 0.2517, 0.499, 0.3518], ["Si", 0.4973, 0.2467, 0.3543], ["Si", 0.7475, 0.9977, 0.3518], ["Si", 0.4941, 0.7471, 0.3527], ["Si", 0.7479, 0.496, 0.3541], ["Si", 0.125, 0.125, 0.3082], ["Si", 0.375, 0.375, 0.3082], ["Si", 0.125, 0.625, 0.3082], ["Si", 0.375, 0.875, 0.3082], ["Si", 0.625, 0.125, 0.3082], ["Si", 0.875, 0.375, 0.3082], ["Si", 0.625, 0.625, 0.3082], ["Si", 0.875, 0.875, 0.3082], ["Si", 0.0, 0.0, 0.2642], ["Si", 0.25, 0.25, 0.2642], ["Si", 0.0, 0.5, 0.2642], ["Si", 0.25, 0.75, 0.2642], ["Si", 0.5, 0.0, 0.2642], ["Si", 0.75, 0.25, 0.2642], ["Si", 0.5, 0.5, 0.2642], ["Si", 0.75, 0.75, 0.2642], ["Si", 0.125, 0.375, 0.2202], ["Si", 0.375, 0.125, 0.2202], ["Si", 0.125, 0.875, 0.2202], ["Si", 0.375, 0.625, 0.2202], ["Si", 0.625, 0.375, 0.2202], ["Si", 0.875, 0.125, 0.2202], ["Si", 0.625, 0.875, 0.2202], ["Si", 0.875, 0.625, 0.2202], ["Si", 0.0, 0.25, 0.1761], ["Si", 0.25, 0.0, 0.1761], ["Si", 0.0, 0.75, 0.1761], ["Si", 0.25, 0.5, 0.1761], ["Si", 0.5, 0.25, 0.1761], ["Si", 0.75, 0.0, 0.1761], ["Si", 0.5, 0.75, 0.1761], ["Si", 0.75, 0.5, 0.1761], ["Si", 0.125, 0.125, 0.1321], ["Si", 0.375, 0.375, 0.1321], ["Si", 0.125, 0.625, 0.1321], ["Si", 0.375, 0.875, 0.1321], ["Si", 0.625, 0.125, 0.1321], ["Si", 0.875, 0.375, 0.1321], ["Si", 0.625, 0.625, 0.1321], ["Si", 0.875, 0.875, 0.1321], ["Si", 0.0026, 0.0008, 0.0869], ["Si", 0.2465, 0.2515, 0.0857], ["Si", 0.9935, 0.501, 0.0854], ["Si", 0.2517, 0.7471, 0.0903], ["Si", 0.5046, 0.9992, 0.0907], ["Si", 0.7507, 0.2567, 0.0845], ["Si", 0.4998, 0.4953, 0.0865], ["Si", 0.7533, 0.7518, 0.0884], ["Si", 0.1135, 0.3741, 0.0393], ["Si", 0.3841, 0.1221, 0.047], ["Si", 0.1425, 0.8796, 0.0456], ["Si", 0.3691, 0.6206, 0.0453], ["Si", 0.6238, 0.385, 0.0358], ["Si", 0.8811, 0.1278, 0.0417], ["Si", 0.6356, 0.8837, 0.0463], ["Si", 0.8676, 0.6325, 0.0389], ["Si", 0.98, 0.2597, 0.991], ["Si", 0.3071, 0.9645, 0.0029], ["Si", 0.0246, 0.748, 0.0046], ["Si", 0.2205, 0.5235, 0.9997], ["Si", 0.5181, 0.2217, 0.9993], ["Si", 0.7355, 0.0266, 0.9987], ["Si", 0.5015, 0.7559, 0.0109], ["Si", 0.7035, 0.5589, 0.992], ["O", 0.7405, 0.7934, 0.4837], ["O", 0.6248, 0.1216, 0.9859], ["O", 0.9707, 0.6581, 0.9008], ["Al", 0.2214, 0.9769, 0.9095], ["Al", 0.029, 0.6329, 0.6511], ["O", 0.675, 0.2728, 0.9061], ["Al", 0.1102, 0.6968, 0.9226], ["O", 0.6136, 0.8362, 0.8877], ["O", 0.8419, 0.9913, 0.6339], ["O", 0.8433, 0.2909, 0.7953], ["Al", 0.8338, 0.6299, 0.8017], ["Al", 0.2797, 0.5242, 0.7533], ["Al", 0.7317, 0.9954, 0.6758], ["O", 0.9998, 0.9479, 0.5689], ["Ga", 0.968, 0.0905, 0.6101], ["O", 0.9261, 0.7548, 0.7811], ["Al", 0.6218, 0.2105, 0.86], ["O", 0.3081, 0.4185, 0.6349], ["O", 0.3608, 0.3633, 0.8771], ["O", 0.6414, 0.8769, 0.8001], ["O", 0.0939, 0.3563, 0.7917], ["O", 0.2721, 0.8461, 0.5709], ["O", 0.0574, 0.9953, 0.8963], ["O", 0.4298, 0.7476, 0.8306], ["Ga", 0.4743, 0.4442, 0.8402], ["O", 0.7703, 0.922, 0.5514], ["O", 0.7922, 0.4322, 0.6447], ["O", 0.8218, 0.0441, 0.7631], ["O", 0.6783, 0.2918, 0.5705], ["O", 0.9782, 0.4555, 0.4822], ["O", 0.223, 0.6154, 0.8809], ["O", 0.8637, 0.3394, 0.9737], ["O", 0.956, 0.2362, 0.6423], ["O", 0.4911, 0.724, 0.6531], ["O", 0.1896, 0.6596, 0.7627], ["O", 0.8013, 0.9855, 0.9534], ["Al", 0.7767, 0.7237, 0.6793], ["O", 0.4177, 0.9927, 0.7855], ["Al", 0.3631, 0.0687, 0.8341], ["O", 0.7434, 0.6501, 0.8491], ["O", 0.8668, 0.8987, 0.8694], ["O", 0.3207, 0.1973, 0.8007], ["Ga", 0.2366, 0.3289, 0.823], ["O", 0.1287, 0.6053, 0.5568], ["O", 0.2598, 0.4647, 0.9538], ["O", 0.1164, 0.0178, 0.6377], ["O", 0.9891, 0.1965, 0.8465], ["Al", 0.8162, 0.2809, 0.5396], ["Al", 0.2852, 0.2591, 0.5353], ["O", 0.9996, 0.7674, 0.6192], ["Al", 0.4585, 0.8641, 0.6827], ["O", 0.7995, 0.8653, 0.7058], ["O", 0.8979, 0.1482, 0.5562], ["O", 0.2198, 0.813, 0.9162], ["O", 0.4064, 0.8557, 0.9878], ["Al", 0.3409, 0.3902, 0.6866], ["Al", 0.7839, 0.3663, 0.9265], ["O", 0.1741, 0.3655, 0.5583], ["Al", 0.3805, 0.2204, 0.9078], ["O", 0.9448, 0.9783, 0.478], ["Ga", 0.8541, 0.851, 0.5985], ["O", 0.4917, 0.4868, 0.4954], ["Al", 0.0668, 0.6794, 0.8014], ["Al", 0.5334, 0.2119, 0.587], ["O", 0.5631, 0.1413, 0.7478], ["O", 0.7649, 0.5263, 0.7675], ["Al", 0.7139, 0.3735, 0.7789], ["Al", 0.8972, 0.0037, 0.5287], ["O", 0.337, 0.4627, 0.8021], ["O", 0.5834, 0.527, 0.5922], ["O", 0.1216, 0.6388, 0.9801], ["Al", 0.7938, 0.4889, 0.7049], ["Ga", 0.9266, 0.9072, 0.7502], ["Al", 0.3887, 0.1505, 0.7481], ["Al", 0.2639, 0.696, 0.5424], ["Ga", 0.6324, 0.8571, 0.522], ["O", 0.1733, 0.6582, 0.6719], ["O", 0.626, 0.6192, 0.4464], ["O", 0.2785, 0.2988, 0.4809], ["O", 0.5236, 0.558, 0.8764], ["Al", 0.4819, 0.8441, 0.7875], ["O", 0.493, 0.9541, 0.4976], ["O", 0.4032, 0.5314, 0.7157], ["Al", 0.8365, 0.5844, 0.8928], ["Al", 0.6611, 0.3974, 0.6146], ["O", 0.9301, 0.3877, 0.7108], ["O", 0.5955, 0.6634, 0.9826], ["O", 0.7886, 0.2701, 0.4857], ["Al", 0.2174, 0.4872, 0.5961], ["Ga", 0.6609, 0.0406, 0.7787], ["O", 0.5001, 0.0595, 0.5805], ["O", 0.2074, 0.4066, 0.7215], ["Al", 0.4675, 0.4765, 0.5502], ["O", 0.8659, 0.4262, 0.8807], ["O", 0.5751, 0.9672, 0.6765], ["Al", 0.8858, 0.2319, 0.6957], ["O", 0.258, 0.117, 0.718], ["Al", 0.5753, 0.7006, 0.8635], ["O", 0.474, 0.1441, 0.8688], ["Al", 0.1808, 0.0073, 0.691], ["Ga", 0.0496, 0.466, 0.5335], ["Al", 0.0847, 0.1992, 0.8928], ["O", 0.242, 0.1484, 0.8878], ["O", 0.1229, 0.7942, 0.8354], ["O", 0.0767, 0.8979, 0.7184], ["O", 0.1181, 0.1316, 0.4523], ["O", 0.3021, 0.9411, 0.8601], ["Al", 0.7078, 0.9208, 0.8553], ["O", 0.3475, 0.5733, 0.5674], ["Ga", 0.1882, 0.7687, 0.7127], ["Al", 0.5134, 0.6401, 0.7026], ["O", 0.4381, 0.2548, 0.9569], ["Al", 0.5817, 0.6924, 0.6051], ["O", 0.0145, 0.9983, 0.7974], ["O", 0.1313, 0.3648, 0.8742], ["O", 0.5395, 0.7751, 0.5604], ["O", 0.6933, 0.0794, 0.8382], ["Al", 0.9355, 0.1456, 0.7914], ["O", 0.63, 0.1138, 0.457], ["O", 0.7347, 0.7443, 0.6239], ["O", 0.6832, 0.362, 0.7226], ["O", 0.2779, 0.1014, 0.5416], ["O", 0.745, 0.1544, 0.6886], ["O", 0.4331, 0.2786, 0.7112], ["O", 0.9001, 0.6229, 0.6869], ["O", 0.9743, 0.5539, 0.8163], ["O", 0.2671, 0.0319, 0.9588], ["Al", 0.2443, 0.4662, 0.8991], ["O", 0.9104, 0.3964, 0.5642], ["O", 0.9995, 0.1828, 0.7347], ["O", 0.0578, 0.4899, 0.6266], ["O", 0.598, 0.3383, 0.8194], ["Al", 0.0685, 0.3344, 0.7366], ["O", 0.6695, 0.6093, 0.6964], ["O", 0.0433, 0.2071, 0.9468], ["Al", 0.5943, 0.2404, 0.6987], ["Al", 0.922, 0.9266, 0.9251], ["O", 0.748, 0.5298, 0.9401], ["O", 0.48, 0.775, 0.7346], ["Al", 0.9366, 0.388, 0.6207], ["O", 0.1229, 0.6198, 0.4513], ["O", 0.298, 0.8856, 0.6877], ["Al", 0.279, 0.7727, 0.8624], ["Ga", 0.9663, 0.3756, 0.835], ["O", 0.4301, 0.316, 0.5595], ["O", 0.9999, 0.82, 0.958], ["Al", 0.388, 0.9897, 0.5478], ["Al", 0.0182, 0.9195, 0.8453], ["O", 0.5692, 0.2823, 0.6408], ["Ga", 0.1283, 0.8804, 0.5996], ["O", 0.2856, 0.7485, 0.4901]]}, "definitions": "The barrier for holes is the channel's valence edge less the insulator's, and that for electrons is the insulator's conduction edge less the channel's. By our own rule, the glass's valence edge passes over one filled level for every 20 anions, which in oxides usually puts it 0.2 to 0.7 eV under the highest, and with nitrogen can put it further. Its conduction edge passes over up to as many empty levels that are spread over fewer than ten atoms.", "run_times": ["r²SCAN and HSE06 on the channel's crystal in our DFT code (8 atoms): 26 s on 16 vCPUs (Intel Xeon).", "melt, quench and vibrations of the glass with PET-MAD, 6 runs (125 atoms): 2,874 to 4,564 s each on 4 vCPUs (AMD EPYC).", "r²SCAN relaxation of the glass in our DFT code, 6 runs (125 atoms): 117 to 201 s each on 16 vCPUs (AMD EPYC).", "levels of the glass in our DFT code, once with HSE06 and twice with dielectric-dependent PBE0, 6 runs (125 atoms): 174 to 413 s each on 16 vCPUs (AMD EPYC, Intel Xeon).", "melt and quench of the insulator on the channel with PET-MAD, 10 runs (239 atoms): 828 to 1,160 s each on 16 vCPUs (AMD EPYC, Intel Xeon).", "r²SCAN relaxation of the stack in our DFT code, 10 runs (239 atoms): 98 to 275 s each on 16 vCPUs (AMD EPYC, Intel Xeon)."]}